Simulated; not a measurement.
{"material": "Os(0001) on SiO₂(101) (α-cristobalite structure)", "family": "metal films on oxides and halides", "design": {"metal": "Os(0001)", "substrate": "cristobalite-SiO2(101)"}, "interface": "Os(0001) on SiO₂(101) (α-cristobalite structure)", "metal_structure": "hcp", "model": "A clean film on a clean face, at 0 K. It is strained to a common cell with at least six of its atoms to a layer, and never to a smaller one or a multiple of that, even where the two lattices match, so it usually meets the face at many different sites. The work of adhesion is the work to part them, or twice the metal's surface energy if that is less. The contact angle follows from it by the Young–Dupré equation.", "method": "r²SCAN+rVV10 with PAW, in the DFT code. The learned potential PET-MAD searched for the face's reconstruction and the film's placing, and DFT relaxed the lowest that it found, with the ceramic's lower half held and the film's outer layers rigid. There is no dipole correction. The search had left different reconstructions on the slab's top and its underside, and the film was laid on each. The first is the top's, and the second is the underside's, copied to the top. The work is counted from the more stable interface, which is the second, to the lower of the two bare slabs and of the two free films. The structures, the distances and the work before the sides relax are that interface's. The ceramic's surface energy is that of a slab with the lower of those two reconstructions on both sides, by r²SCAN+rVV10, with its own PAW datasets and a smooth cutoff centred on 540 eV. The metal's surface energy is for the film's own strain, by r²SCAN+rVV10, with its own PAW datasets and a smooth cutoff centred on 540 eV. The crystal was strained in the plane as the film is, and its planes' spacing was relaxed. A slab of eight such planes, with one cell in the plane and so no room to reconstruct, was relaxed, and counted from that crystal. With no strain that method gives 3.64 J/m², against 3.64 at 450 eV in the DFT code. Each material's crystal and the ceramic's surface energy were calculated once beforehand, and aren't among this design's timed runs. The crystals are from the DFT code.", "check_against_measurements": {"summary": "The work of adhesion was compared with published wetting, mostly read at second hand (Harding 1970, Ogino 1973, Li 1992, Gladkikh 2015, and others). Nearly all is of liquid drops, whose works were divided by 0.78, the median ratio of the liquids' measured tensions to the calculated surface energies. On 46 pairs, changes were 0.73 J/m² off, against 0.84 for predicting none, but changes of substrate alone were no better than predicting none, and Fe, Co and Ni on silica came out about 1 J/m² too low. So the least change is supported only for a change of metal. A single contact angle, fitted to all pairs, does better, at 0.60. Pairs that reacted in the laboratory were left out, though some are allowed here, such as Ti on MgO. The angle was not scored, and the height and the barrier are unchecked. Three pairs that were found later, on Y₂O₃ and BaTiO₃, were missed by 0.4 to 0.6 J/m², and leave those figures nearly as they are. Only 16 of the listed crystals were compared, so the rest are unchecked, as are films of Sb, Bi and compounds.", "properties": {"work of adhesion": {"bar": "missed, with an error in a change of 0.73 J/m² where at most 0.45 was allowed, and 73% of signs right where 80% were needed", "least_change_taken_as_resolved": "0.8 J/m²"}}, "failed": {"a work of adhesion's change between two substrates": "an error in a change of 0.68 J/m², against a bar of 0.45 and 0.60 for predicting no change"}}, "caution": "Some of these results are doubtful; see the notes after them.", "work_of_adhesion_J_per_m2": null, "work_to_part_J_per_m2": null, "work_to_part_before_sides_relax_J_per_m2": null, "work_to_part_by_PET_MAD_J_per_m2": null, "given_back_as_sides_relax_J_per_m2": null, "contact_angle_degrees": null, "metal_surface_energy_J_per_m2": 3.72, "ceramic_surface_energy_mean_of_both_faces_J_per_m2": 0.78, "first_layer_above_highest_ceramic_atom_angstrom": null, "first_layer_to_nearest_ceramic_atom": null, "in_the_top_angstrom_of_a_cell_of_the_bare_face": "1 O, for the reconstruction under the film", "area_angstrom2": 40.8, "film_principal_strains": [0.0355, 0.0177], "angle_as_laid_between_film_shortest_in_plane_bond_and_face_shortest_repeat_degrees": 29.6, "k_mesh": [5, 3, 1], "electron_barrier_with_HSE06_edges_eV": null, "ceramic_HSE06_gap_on_its_mesh_eV": 7.63, "barrier_range_over_the_middle_atoms_eV": null, "barrier_definition": "The bulk's HSE06 conduction edge, lined up on the electrostatic potential at the slab's middle atoms, less the slab's r²SCAN+rVV10 Fermi level. The range is the span of those atoms' line-ups. That span is between single sites of a thin, relaxed slab, and isn't the mean's error. In 173 test designs the innermost atoms alone moved the mean by at most about 0.25 eV.", "crystals": ["SiO₂ is indexed in P41212, with a = 4.897 Å, c = 6.746 Å, as DFT relaxed it. It started from the Crystallography Open Database's entry 9009686, which PET-MAD relaxed first."], "structure_relaxed_by_PET_MAD": {"cell_angstrom": [[0.0, 4.897, 0.0], [-8.336, 0.0, 0.0], [0.0, 0.0, 35.207]], "elements": ["O", "O", "Si", "O", "Si", "O", "O", "Si", "O", "Si", "O", "O", "O", "O", "Si", "O", "Si", "O", "O", "Si", "O", "Si", "O", "O", "O", "O", "Si", "O", "Si", "O", "O", "Si", "O", "Si", "O", "O", "O", "O", "Si", "O", "Si", "O", "O", "Si", "O", "Si", "O", "O", "Os", "Os", "Os", "Os", "Os", "Os", "Os", "Os", "Os", "Os", "Os", "Os", "Os", "Os", "Os", "Os", "Os", "Os", "Os", "Os", "Os", "Os", "Os", "Os"], "positions_angstrom": [[-5.527, 2.805, 5.5], [-7.74, 1.498, 6.55], [-0.417, 0.959, 7.697], [-0.844, 4.324, 7.425], [-4.929, 3.761, 6.72], [-5.401, 0.38, 6.678], [-5.673, 2.808, 7.857], [-6.161, 1.785, 6.639], [-1.748, 1.863, 7.692], [-2.122, 3.423, 7.845], [-3.333, 3.756, 6.838], [-7.99, 1.087, 9.103], [-2.543, 3.732, 9.364], [-5.753, 1.016, 10.438], [-7.338, 0.741, 10.53], [-7.6, 4.087, 10.88], [-2.906, 3.867, 10.928], [-3.278, 0.513, 11.217], [-4.184, 2.96, 11.312], [-4.594, 1.408, 11.488], [-8.035, 1.65, 11.67], [-0.061, 3.191, 11.965], [-1.648, 3.438, 11.833], [-5.125, 1.152, 13.002], [-7.961, 3.584, 13.474], [-3.086, 1.042, 14.681], [-4.665, 0.782, 14.49], [-4.982, 4.126, 14.81], [-0.154, 3.885, 14.961], [-0.554, 0.54, 15.153], [-1.457, 2.999, 15.33], [-1.816, 1.448, 15.57], [-5.487, 1.666, 15.572], [-5.727, 3.22, 15.914], [-7.301, 3.533, 16.0], [-2.143, 1.278, 17.155], [-5.111, 3.539, 17.379], [-1.452, 1.271, 19.716], [-2.628, 0.958, 18.641], [-3.006, 4.299, 18.801], [-6.91, 4.227, 19.883], [-7.426, 0.386, 18.725], [-7.745, 2.862, 19.878], [-8.202, 1.341, 19.822], [-3.91, 1.86, 19.049], [-4.332, 3.391, 18.763], [-5.346, 3.918, 19.932], [-7.528, 0.383, 21.044], [-6.072, 2.84, 23.344], [-4.692, 5.307, 23.345], [-8.916, 2.85, 23.342], [-7.506, 5.297, 23.278], [-11.665, 2.85, 23.343], [-10.31, 5.297, 23.345], [-7.498, 3.684, 25.378], [-6.122, 6.116, 25.382], [-10.277, 3.675, 25.401], [-8.879, 6.12, 25.38], [-4.722, 3.675, 25.4], [-11.668, 6.124, 25.404], [-6.109, 2.855, 27.552], [-4.72, 5.303, 27.552], [-8.887, 2.855, 27.552], [-7.498, 5.303, 27.552], [-11.666, 2.855, 27.552], [-10.277, 5.303, 27.552], [-7.498, 3.671, 29.707], [-6.109, 6.12, 29.707], [-10.277, 3.671, 29.707], [-8.887, 6.12, 29.707], [-4.72, 3.671, 29.707], [-11.666, 6.12, 29.707]]}, "structure_relaxed_by_DFT": {"cell_angstrom": [[0.0, 4.897, 0.0], [-8.336, 0.0, 0.0], [0.0, 0.0, 35.207]], "elements": ["O", "O", "Si", "O", "Si", "O", "O", "Si", "O", "Si", "O", "O", "O", "O", "Si", "O", "Si", "O", "O", "Si", "O", "Si", "O", "O", "O", "O", "Si", "O", "Si", "O", "O", "Si", "O", "Si", "O", "O", "O", "O", "Si", "O", "Si", "O", "O", "Si", "O", "Si", "O", "O", "Os", "Os", "Os", "Os", "Os", "Os", "Os", "Os", "Os", "Os", "Os", "Os", "Os", "Os", "Os", "Os", "Os", "Os", "Os", "Os", "Os", "Os", "Os", "Os"], "positions_angstrom": [[-5.527, 2.805, 5.5], [-7.74, 1.498, 6.55], [-0.417, 0.959, 7.697], [-0.844, 4.324, 7.425], [-4.929, 3.761, 6.72], [-5.401, 0.38, 6.678], [-5.673, 2.808, 7.857], [-6.161, 1.785, 6.639], [-1.748, 1.863, 7.692], [-2.122, 3.423, 7.845], [-3.333, 3.756, 6.838], [-7.99, 1.087, 9.103], [-2.543, 3.732, 9.364], [-5.753, 1.016, 10.438], [-7.338, 0.741, 10.53], [-7.6, 4.087, 10.88], [-2.906, 3.867, 10.928], [-3.278, 0.513, 11.217], [-4.184, 2.96, 11.312], [-4.594, 1.408, 11.488], [-8.035, 1.65, 11.67], [-0.061, 3.191, 11.965], [-1.648, 3.438, 11.833], [-5.136, 1.147, 12.99], [-7.957, 3.582, 13.466], [-3.088, 1.037, 14.641], [-4.671, 0.772, 14.486], [-4.997, 4.116, 14.784], [-0.158, 3.876, 14.962], [-0.564, 0.531, 15.13], [-1.462, 2.985, 15.306], [-1.83, 1.434, 15.563], [-5.491, 1.66, 15.556], [-5.724, 3.216, 15.915], [-7.302, 3.522, 15.99], [-2.176, 1.255, 17.126], [-5.084, 3.539, 17.353], [-1.44, 1.287, 19.668], [-2.632, 0.948, 18.64], [-2.993, 4.281, 18.779], [-6.911, 4.242, 19.871], [-7.416, 0.401, 18.7], [-7.74, 2.878, 19.805], [-8.19, 1.357, 19.805], [-3.925, 1.845, 19.015], [-4.329, 3.385, 18.764], [-5.346, 3.933, 19.903], [-7.533, 0.395, 21.02], [-6.076, 2.847, 23.305], [-4.697, 5.303, 23.304], [-8.926, 2.853, 23.304], [-7.507, 5.298, 23.264], [-11.669, 2.856, 23.297], [-10.314, 5.298, 23.303], [-7.502, 3.671, 25.346], [-6.115, 6.128, 25.342], [-10.276, 3.674, 25.358], [-8.895, 6.13, 25.341], [-4.73, 3.674, 25.358], [-11.672, 6.119, 25.349], [-6.114, 2.846, 27.459], [-4.725, 5.294, 27.459], [-8.893, 2.846, 27.459], [-7.504, 5.294, 27.459], [-11.671, 2.846, 27.459], [-10.282, 5.294, 27.459], [-7.504, 3.662, 29.614], [-6.114, 6.11, 29.614], [-10.282, 3.662, 29.614], [-8.893, 6.11, 29.614], [-4.725, 3.662, 29.614], [-11.671, 6.11, 29.614]]}, "notes_on_the_results": {"warnings": ["The face's reconstructions come from short searches, so the film or the bare face may prefer yet another.", "To fit the cell, the film's area is enlarged by over 5%. The metal's surface energy is that strained film's. The comparison with measurements used unstrained ones, so it doesn't test this one."], "why_null": "Values of work_of_adhesion_J_per_m2, work_to_part_J_per_m2, work_to_part_before_sides_relax_J_per_m2, work_to_part_by_PET_MAD_J_per_m2, given_back_as_sides_relax_J_per_m2, contact_angle_degrees, first_layer_above_highest_ceramic_atom_angstrom, first_layer_to_nearest_ceramic_atom, electron_barrier_with_HSE06_edges_eV and barrier_range_over_the_middle_atoms_eV that aren't known to be sound are left out."}, "run_times": ["search of a film's placings with PET-MAD (72 atoms): 59 s on 16 vCPUs (AMD EPYC).", "r²SCAN+rVV10 relaxation of a slab, 5 runs (24 to 72 atoms): 52 to 164 s each on 16 vCPUs (AMD EPYC, Intel Xeon).", "r²SCAN+rVV10 single point of a bare slab, 2 runs (48 atoms): 11 to 16 s each on 16 vCPUs (AMD EPYC, Intel Xeon).", "r²SCAN+rVV10 single point of a bare film in the DFT code, 2 runs (24 atoms): 20 to 26 s each on 16 vCPUs (AMD EPYC, Intel Xeon).", "r²SCAN+rVV10 single point of a joined cell, 2 runs (72 atoms): 26 to 34 s each on 16 vCPUs (AMD EPYC).", "r²SCAN+rVV10 single point of a crystal (12 atoms): 40 s on 16 vCPUs (Intel Xeon).", "HSE06 single point of a crystal (12 atoms): 16 s on 16 vCPUs (Intel Xeon).", "search of a film's placings with PET-MAD (72 atoms): 76 s on 16 vCPUs (AMD EPYC).", "r²SCAN+rVV10 relaxation of a joined cell (72 atoms): 166 s on 16 vCPUs (Intel Xeon).", "r²SCAN+rVV10 relaxation of a bare slab, 2 runs (48 atoms): 46 s each on 16 vCPUs (AMD EPYC, Intel Xeon).", "r²SCAN+rVV10 relaxation of a bare film in the DFT code, 2 runs (24 atoms): 47 to 68 s each on 16 vCPUs (AMD EPYC, Intel Xeon).", "r²SCAN+rVV10 relaxation of a metal's crystal and slab, 2 runs (2 to 8 atoms): 18 to 32 s each on 16 vCPUs (AMD EPYC)."]}